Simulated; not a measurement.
{"formula": "Be2C", "space_group": "Fm-3m", "property": "relaxed structure and ground state", "method": {"name": "PBE+D3", "program": "dft", "in_general": "The crystal is relaxed with density functional theory in a plane-wave PAW code, using PBE+D3, with spin. That is PBE, a GGA functional, with the D3(BJ) correction for dispersion forces. DFT starts from a learned potential's guess (PET-MAD or PET-OMat) where that lies near the starting structure, and from the starting structure too where the guess goes far. A few collinear magnetic orders are tried wherever a moment survives, and the relaxation keeps the starting symmetry unless such an order lowers it. All this is at 0 K, for perfectly ordered crystals, without zero-point energy, spin–orbit coupling or a Hubbard U."}, "values": {"volume_Å3_per_atom": 6.51, "density_g_per_cm3": 2.55, "formation_energy_eV_per_atom": -0.26, "band_gap_eV": 1.19, "least_direct_gap_eV": 4.21, "magnetic_order": "none"}, "structure": {"cell": {"a": 4.274}, "sites": [["Be", "8c", 0.25, 0.25, 0.25], ["C", "4a", 0, 0, 0]], "relaxed_in": "PBE+D3", "starting_structure": "a measured one from the Crystallography Open Database", "before_relaxation": {"space_group": "Fm-3m", "cell": {"a": 4.33}, "sites": [["Be", "8c", 0.25, 0.25, 0.25], ["C", "4a", 0, 0, 0]]}}, "measured": ["Measured at an unlisted temperature: a = 4.330 Å (Wyckoff, Crystal Structures, volume 1, 1963; COD 9009053). The relaxed volume is 3.8% smaller."], "notes_on_the_results": {"notes": ["Relaxed Be₂C: space group Fm-3m, 3 atoms in the primitive cell, 6.51 Å³ per atom, 2.55 g/cm³", "Neighbours: Be has 4 C at 1.85 Å [BeC₄ tetrahedron]. C has 8 Be at 1.85 Å [CBe₈ cube]. The shortest Be–Be distance is 2.14 Å.", "Formation energy: −0.260 eV per atom, from hcp Be (space group P6_3/mmc) and graphite (space group P6_3/mmc).", "Magnetism: no moments survive from a start with parallel spins.", "Band gap (PBE+D3): 1.19 eV, indirect, from Γ to X. The least direct gap is 4.21 eV, at Γ."]}, "run_times": {"this_calculation": ["PBE+D3 single point, 2 runs (3 atoms): 1 s (432 k-points, spin-polarised) and 1 s (12×12×12 k-mesh) on 4 vCPUs (AMD EPYC).", "PBE+D3 relaxation (3 atoms, 432 k-points, 5 steps): 1 s on 4 vCPUs (AMD EPYC).", "PBE+D3 single point with band energies, 4 runs (3 atoms, 432 k-points): from 1 s (bands at 108 k-points) to 1 s (bands at 11 k-points) on 4 vCPUs, summing to 4 s.", "s-dftd3, D3 dispersion energies at several volumes (3 atoms): 1 s on 4 vCPUs (AMD EPYC).", "Together these used 32 vCPU-seconds."]}}